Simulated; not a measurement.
{"formula": "CaAlF5", "space_group": "C2/c", "property": "orbital make-up of the electronic states", "method": {"name": "r²SCAN, with Löwdin's projections of the states", "program": "our DFT code", "known_error": "In our tests on 61 crystals, our DFT code and VASP agreed within 0.05 eV on a centre and 1 point on a share nine times in ten, but another choice of orbitals often changes a share by 10 to 60% of itself, and typically moves a centre by 0.1 eV, or by 0.3 for an early metal's d and 0.7 for a metal's p."}, "notes": ["Our DFT code projects the states on free atoms' orbitals, made orthogonal by Löwdin's method, and our own script averages over energy, so counts and shares are approximate.", "A shell's centre is the mean energy of the middle 80% of its filled states, over all its element's atoms, and its marks are the means around their 10% and 90% points. Its count includes its share of the bonds, so a formally empty shell has one too.", "What a shell has below the lowest energy that is counted, as in the 2s bands of N, O and F, is left out, so its count can be short.", "Energies are from the valence-band top, and states are counted down to −12 eV. A shell may have gaps between its marks, so its centre is a mean and needn't be a level. Weight in a distant band can pull a mark far out, and the centre too.", "The shares of the highest filled and the lowest empty state are means over any states that are degenerate with them. Those within 0.3 eV can differ, since a flatter band nearby can outweigh that state.", "The empty d shell of Ca is projected on for the shares, and not for the counts.", "The d shell of Ca is wide enough to take in part of the neighbours' states, so its weight in the filled states can be too high.", "The remaining notes are on the crystal's structure and ground state.", "The gap of a halide in r²SCAN is typically 25 to 35% too narrow, by our tests."], "caution": "Some of these results are doubtful; see the notes after them.", "values": {"filled_shells": {"Al 3p": {"electrons_per_atom": 0.5, "centre_eV": -3.22, "lower_mark_eV": -4.8, "upper_mark_eV": -1.5}, "F 2p": {"electrons_per_atom": 5.7, "centre_eV": -1.78, "lower_mark_eV": -3.7, "upper_mark_eV": -0.4}}, "shares_within_0.3_eV_of_the_valence_band_top_percent": {"F 2p": 99, "Ca 3d": 1}, "shares_within_0.3_eV_of_the_conduction_band_bottom_percent": {"Al 3p": 1, "F 2p": 1, "the rest": 97}, "shares_of_the_highest_filled_state_percent": {"F 2p": 100}, "shares_of_the_lowest_empty_state_percent": {"the rest": 100}}, "structure": {"cell": {"a": 8.721, "b": 6.31, "c": 7.324, "beta": 114.95}, "sites": [["Ca", "4e", 0, 0.4552, 0.25], ["Al", "4a", 0, 0, 0], ["F", "4e", 0, 0.0601, 0.25], ["F", "8f", 0.0125, 0.2836, 0.9725], ["F", "8f", 0.2219, 0.019, 0.6139]], "relaxed_in": "r²SCAN", "starting_structure": "a measured one from the Crystallography Open Database"}, "ground_state": {"method": "r²SCAN", "program": "our DFT code", "energy_above_hull_meV_per_atom": 5, "magnetic_order": "none"}, "notes_on_the_results": {"notes": ["The rest of the states lies in shells that aren't named, such as most elements' outer s, or in no orbital, as between the atoms. At the conduction-band bottom it is so large that the named shells are a poor description. Most metals' empty p shells aren't projected on, so their neighbours' counts and shares take in part of that weight."]}, "run_times": {"this_property": ["Our DFT code, r²SCAN single point with density of states, 2 runs (14 atoms, 100 k-points, 1,089-point k-mesh for the density of states): 12 to 14 s each on 16 vCPUs (AMD EPYC).", "Of these, the runs added for the analysis of the shells used 3.2 vCPU-minutes.", "Of these, the runs added for the analysis of the band edges used 3.7 vCPU-minutes."]}}